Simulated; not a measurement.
{"formula": "CaSi2", "space_group": "R-3m", "property": "plasma frequency and Fermi velocity", "method": {"name": "r²SCAN", "program": "The DFT code and BoltzTraP2 26.3.1", "known_error": "In our tests on 28 metals, its plasma frequencies missed the measured ones by 13% in the median and were mostly too high, most of all in the magnets Fe and FeSn, at 1.7 and 2.6 times the measured."}, "notes": ["BoltzTraP2 interpolated the bands from 198 irreducible k-points. The sums over the Fermi surface are at 300 K, without spin–orbit coupling. The plasma frequency is Drude's, unscreened. All electrons are taken to have one mean free path λ, which isn't calculated. Correlations that make electrons heavier are left out."], "values": {"plasma_frequency_eV": 2.64, "rms_fermi_velocity_1e5_m_per_s": 6.26, "resistivity_times_mean_free_path_1e-16_ohm_m2": 46.0, "lowest_plasma_frequency_eV": 2.27, "highest_plasma_frequency_eV": 2.8, "resistivity_times_mean_free_path_along_best_axis_1e-16_ohm_m2": 38.1, "resistivity_times_mean_free_path_along_worst_axis_1e-16_ohm_m2": 78.4}, "structure": {"cell": {"a": 3.867, "c": 30.373}, "sites": [["Ca", "6c", 0, 0, 0.0802], ["Si", "6c", 0, 0, 0.1824], ["Si", "6c", 0, 0, 0.3468]], "relaxed_in": "r²SCAN", "starting_structure": "a calculated one from the Materials Project"}, "ground_state": {"method": "r²SCAN", "program": "dft", "energy_above_hull_meV_per_atom": 0, "magnetic_order": "none"}, "notes_on_the_results": {"notes": ["The plasma frequency is 2.80 eV in the ab plane and 2.27 along c, with a root mean square of 2.64.", "The resistivity times λ is 38.1 × 10⁻¹⁶ Ω m² in the ab plane and 78.4 along c, with a harmonic mean of 46.0."]}, "run_times": {"this_property": ["r²SCAN single point with band energies, 2 runs (6 atoms, 432 k-points): 6 s (bands at 72 k-points) and 9 s (bands at 198 k-points) on 4 vCPUs (AMD EPYC).", "r²SCAN single point with band energies (6 atoms, 432 k-points, bands at 320 k-points): 4 s on 16 vCPUs (AMD EPYC).", "BoltzTraP2, band interpolation and Boltzmann transport, 2 runs (6 atoms, 3 bands): 8 s (72 irreducible k-points) and 9 s (198 irreducible k-points) on 4 vCPUs (AMD EPYC).", "Together these used 3.2 vCPU-minutes."]}}